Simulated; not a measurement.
{"formula": "W3Se4S2", "space_group": "P-6m2", "property": "point defect", "of": {"defect": "F on Se's site", "site": ["Se", "2g", 0, 0, 0.4038]}, "method": {"name": "r²SCAN+rVV10 supercell at one k-point, searched from several starting structures in PBEsol, corrected for its size, and set against HSE06's band edges", "program": "VASP 6.6.1, with our DFT code for the band edges and the permittivity, and pydefect 0.10.1 for the correction"}, "notes": ["Charges from +1 to −1 were calculated, in a supercell of 81 atoms whose images lie 9.8 Å apart. There, at one mean-value k-point, away from Γ, VASP relaxed twelve defect structures with PBEsol, and then, with r²SCAN+rVV10, the best at each charge that the defect held. A relaxation stops, often at its first step in the second functional, once it is predicted to gain under 4 meV more in the first or 8 meV in the second, and that gain is counted. One that runs out of steps may have up to 50 meV left. The size correction (after Kumagai and Oba) uses a static permittivity of 5.3 to 13.9 by axis. Of two sites it is on the one that is lowest at a charge of +1, by 0.06 eV in PBEsol. Its other charges were started only there, and on another site its levels may differ.", "F₂ is taken as no richer than at 1000 K and 1 bar, and all else is at 0 K.", "Only the nearest neighbours are listed, so longer bonds may be left out.", "The remaining notes are on the crystal's structure and ground state.", "With spin–orbit coupling a gap in r²SCAN+rVV10 is usually too narrow, so it needn't be nearer the real one than the gap without."], "caution": "Some of these results are doubtful; see the notes after them.", "structure": {"cell": {"a": 3.253, "c": 20.001}, "sites": [["W", "1a", 0, 0, 0], ["W", "2h", "1/3", "2/3", 0.3197], ["Se", "2g", 0, 0, 0.2356], ["Se", "2g", 0, 0, 0.4038], ["S", "2h", "1/3", "2/3", 0.0768]], "relaxed_in": "r²SCAN+rVV10", "starting_structure": "a calculated one from the Alexandria database"}, "values": {"host_band_gap_eV": 1.07, "stable_charges": [1, 0], "further_charges_may_be_stable": true, "transition_levels": [{"charges": "+1/0", "above_valence_band_eV": null, "below_conduction_band_eV": null}], "formation_energy_with_fermi_level_at_valence_band_top_eV": {"+1": 0.88, "0": null, "-1": 3.39}, "formation_energy_with_fermi_level_in_mid_gap_eV": 1.42, "growth_for_these_energies": {"favours_the_defect": "most", "chemical_potentials_from_elements_at_0_K_eV": {"F": -3.39, "Se": -0.92}, "in_equilibrium_with": ["the phases into which the crystal would decompose, in its place", "elemental W", "solid WSe₂ from the Materials Project", "solid WF₆ from the Materials Project"]}, "unpaired_electrons": {"+1": 0, "0": 1}}, "ground_state": {"method": "r²SCAN+rVV10", "program": "our DFT code", "energy_above_hull_meV_per_atom": 21, "magnetic_order": "none"}, "notes_on_the_results": {"notes": ["The perfect crystal gains by a distortion that a defect or a carrier set off in another calculation, so it is probably unstable at 0 K, and these numbers are for the undistorted form.", "Aligned by the mean electrostatic potential, HSE06's valence-band top lies 0.21 eV below r²SCAN+rVV10's, and its conduction-band bottom 0.10 eV above r²SCAN+rVV10's, whose gap is 0.77 eV with the supercell's settings. These values leave out spin–orbit coupling, which narrows the ground state's gap by 0.14 eV. Unless it is said below, a deep level stays put while those edges move, so its depth changes by that edge's shift.", "It isn't known whether the defect can turn negative.", "At a charge of +1, it has 3 W at 2.22 Å, where Se had 3 W at 2.52 Å, and lies 0.5 Å off the site. At a charge of 0 the defect has the localised electron. 52% of its orbital is on one W, with 13% in all on two more W nearby. The first W's bond to F, of 2.22 Å, lengthens by 0.40 Å, and its 5 bonds to Se, of 2.50 to 2.53 Å, shorten by between 0.00 and 0.03 Å.", "At a charge of −1 it or the atoms near it can rearrange, but the best such structure that was found misses being stable by 0.53 eV where it comes nearest: it has 2 W at 2.17 to 2.20 Å, where Se had 3 W at 2.52 Å (of which 1 W is now 2.96 Å away), and lies 0.5 Å off the site.", "These energies put the crystal 21 meV per atom above its competing phases of other formulas, which is within the functional's error, so it is taken as level with them, which narrows the chemical potentials' range or fixes them.", "The following capture's numbers are only for information, and aren't settled, since the energy of one of its two charges isn't. At a charge of 0 the defect can capture a hole from the valence-band top, which frees 0.90 eV. The atoms then move, by 2.5 amu^½ Å in mass-weighted distance, and give 0.31 eV to phonons, so the emission peaks at 0.59 eV. By the forces that set off that motion, the phonons' mean energy is 23 meV, and so the Huang–Rhys factor is 14. That makes the band 0.20 eV wide at half its height in the cold, and 0.31 eV at 300 K. The two states' parabolas cross 0.27 eV up, which is the classical barrier to capture without light. Any error in HSE06's gap passes into these energies.", "At a charge of 0 the electron is loosely trapped. In our tests such ones came out up to 1.1 eV deeper than in HSE06, so that charge's energy and levels aren't settled.", "These numbers aren't settled, and are only for information. With the Fermi level at the valence-band top, the formation energy came out at 1.78 eV at a charge of 0. A localised carrier's energy is from an orbital of the distorted cell without it, and moves with its band edge from r²SCAN to HSE06. Counted from the valence-band top, the runs put the level (+1/0) at 0.90 eV.", "The remaining notes are on the crystal's structure and ground state.", "At its size, the gap in r²SCAN+rVV10 is typically 20 to 40% too narrow, by our tests, and can be under half the real one."], "on_the_method": {"known_error": "Twenty donors' levels were 0.15 eV from measured ones on average, but the seven deeper than 0.1 eV were 0.4 off and the worst 1.4; formation energies were 0.5 eV off for Schottky and Frenkel pairs, nearly all in halides, and a like calculation of neutral oxygen vacancies was 0.8 eV off."}}, "run_times": {"this_property": ["Our DFT code, r²SCAN single point, 2 runs (9 atoms): 12 s (98 k-points) and 19 s (288 k-points) on 4 vCPUs (AMD EPYC).", "Our DFT code, r²SCAN single point with band energies, 3 runs (9 atoms, 200 k-points): from 18 s (bands at 6 k-points) to 24 s (bands at 79 k-points) on 4 vCPUs (AMD EPYC), summing to 65 s.", "Our DFT code, HSE06 single point with band energies (9 atoms, 128 k-points, bands at 3 k-points): 1.8 min on 16 vCPUs (Intel Xeon).", "Our DFT code, HSE06 single point (9 atoms, 128 k-points): 55 s on 16 vCPUs (Intel Xeon).", "Our DFT code, r²SCAN single point with band energies (9 atoms, 162 k-points, bands at 4 k-points): 13 s on 4 vCPUs (Intel Xeon).", "Our DFT code, r²SCAN DFPT Γ-point phonons, permittivity and Born charges with their ground state (9 atoms, 200 k-points, further k-points of its own for the field's response): 65 s on 16 vCPUs (Intel Xeon).", "pydefect, finite-size charge corrections, 15 runs: 2 to 10 s each on 4 vCPUs, summing to 56 s.", "Its runs, timed or not, include those on the perfect crystal, and any on an element, but not those behind its hull of competing phases."]}}